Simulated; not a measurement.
{"formula": "Sc2Ru6BC", "space_group": "Fm-3m", "property": "electric field gradients and quadrupole couplings", "method": {"name": "r²SCAN", "program": "dft", "known_error": "In our tests on 74 crystals, 83 quadrupole couplings of various elements lay typically 10% from the measured ones, and within 25% four times in five, though small ones can be far off."}, "notes": ["The gradients are for atoms at rest. Vzz is the tensor's principal value of largest size. A coupling is the size of eQVzz/h, for the isotope's tabulated quadrupole moment Q (Stone, IAEA, INDC(NDS)-0833, 2021)."], "structure": {"cell": {"a": 8.157}, "sites": [["Sc", "8c", 0.25, 0.25, 0.25], ["Ru", "24e", 0.253, 0, 0], ["B", "4a", 0, 0, 0], ["C", "4b", 0.5, 0.5, 0.5]], "relaxed_in": "r²SCAN", "starting_structure": "a calculated one from the Alexandria database"}, "values": {"sites": {"Sc": {"Vzz_1e21_V_per_m2": 0.0}, "Ru": {"Vzz_1e21_V_per_m2": -10.9, "asymmetry": 0.0, "Vzz_axis": "along ⟨100⟩ (along its bonds to B and C)", "isotope": "101Ru", "quadrupole_coupling_size_MHz": 121, "highest_NQR_line_MHz": 36.4}, "B": {"Vzz_1e21_V_per_m2": 0.0}, "C": {"Vzz_1e21_V_per_m2": 0.0}}}, "ground_state": {"method": "r²SCAN", "program": "dft", "energy_above_hull_meV_per_atom": 80, "magnetic_order": "none"}, "notes_on_the_results": {"notes": ["Among the atoms of Ru, Vzz lies along 3 different directions.", "By Löwdin's projections, Ru's d orbitals hold 7.28 electrons, and dxy + dx²−y² − (dxz + dyz)/2 − dz² is +0.32, with z along the axis of Vzz. These counts move charge from anions to cations, so they compare only between sites with like neighbours, and to about 0.03 electron. A positive imbalance makes Vzz more positive, but uneven p orbitals, which aren't counted, often outweigh it."]}, "run_times": {"this_property": ["r²SCAN single point with electric field gradients, 2 runs (10 atoms): 18 s (11×11×11 k-mesh) and 30 s (14×14×14 k-mesh) on 4 vCPUs (Intel Xeon).", "r²SCAN single point (10 atoms, 9×9×9 k-mesh): 18 s on 4 vCPUs (Intel Xeon).", "Together these used 4.4 vCPU-minutes."]}}